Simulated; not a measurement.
{"formula": "InCrSeF2", "space_group": "P4/mmm", "property": "relaxed structure and formation energy", "method": {"name": "r²SCAN", "program": "dft", "known_error": "On oxides and halides in our tests, it missed measured formation enthalpies by 0.07 eV per atom and volumes by 1% on average. Its competing phases and elements may have used any of our builds. Put on one zero, their energies agreed within 0.13 meV per atom in nine of ten, but about one magnetic run in fifty ended in another state."}, "notes": ["A learned potential took the relaxation's first steps, and DFT finished it. No distortion of lower symmetry was looked for, except any that an order of spins or orbitals brings, so the crystal may be unstable against one.", "The hull is built from a list of measured and predicted phases of these elements, in the same method. Most of those were relaxed by a learned potential and then loosely by DFT, which in a few left the potential's cell as it was.", "In our tests the cohesive energies of 22 transition metals missed by 0.4 eV per atom on average, and a compound carries its elements' errors in proportion.", "The states at the Fermi level are averaged over about 0.1 eV.", "Our list of phases has no other structure of this formula, so none was compared.", "Without a U, r²SCAN can turn an insulating oxide or halide with moments into a metal.", "r²SCAN can give a metal moments that are too large, or that the real one lacks, and can choose the wrong order."], "values": {"formation_energy_eV_per_atom": -1.779, "energy_above_hull_meV_per_atom": 157, "cohesive_energy_eV_per_atom": 3.81, "band_gap_eV": 0.0, "states_at_fermi_level_per_eV_per_atom": 0.29, "unenhanced_sommerfeld_coefficient_mJ_per_K2_per_mol_of_atoms": 0.69, "density_g_per_cm3": 5.32, "volume_Å3_per_atom": 17.71, "magnetic_order": "ferromagnetic", "kind_of_order_is_decided_in_this_method": true, "net_moment_μB_per_formula_unit": 3.71, "dimensions_of_bonding": 3, "is_polar": false, "nearest_neighbours_Å": {"Cr–F": 2.01, "Cr–Se": 2.75, "In–Se": 2.84}, "neighbours": {"In": "4 Se at 2.84 Å [InSe₄ square]", "Cr": "4 F at 2.01 Å and 2 Se at 2.75 Å [CrF₄Se₂ octahedron]", "Se": "2 Cr at 2.75 Å and 4 In at 2.84 Å", "F": "2 Cr at 2.01 Å (180° apart)"}, "shortest_distances_of_other_pairs_Å": {"In–Cr": 3.95}, "lowest_mixture_of_other_formulas": [{"formula": "CrF3", "space_group": "R-3c", "share_of_atoms": 0.533, "formation_energy_eV_per_atom": -3.105, "structure_is_from": "the Materials Project"}, {"formula": "InSe", "space_group": "P6_3/mmc", "share_of_atoms": 0.222, "formation_energy_eV_per_atom": -0.682, "structure_is_from": "the Materials Project"}, {"formula": "Cr3Se4", "space_group": "C2/m", "share_of_atoms": 0.156, "formation_energy_eV_per_atom": -0.826, "structure_is_from": "the Materials Project"}, {"formula": "In", "share_of_atoms": 0.089}], "energy_above_that_mixture_meV_per_atom": 157}, "structure": {"cell": {"a": 4.016, "c": 5.492}, "sites": [["In", "1a", 0, 0, 0], ["Cr", "1d", 0.5, 0.5, 0.5], ["Se", "1c", 0.5, 0.5, 0], ["F", "2e", 0, 0.5, 0.5]], "relaxed_in": "r²SCAN", "before_relaxation": {"source": "a calculated one from the Alexandria database", "space_group": "P4/mmm", "cell": {"a": 4.056, "c": 5.883}, "sites": [["In", "1a", 0, 0, 0], ["Cr", "1d", 0.5, 0.5, 0.5], ["Se", "1c", 0.5, 0.5, 0], ["F", "2e", 0, 0.5, 0.5]]}}, "notes_on_the_results": {"notes": ["Through its 4 Se, In shares edges with 4 In, and corners with 4 In (In–Se–In 180°) and 8 Cr. Through its 2 Se and 4 F, Cr shares corners with 8 In and 6 Cr (Cr–F/Se–Cr 180°).", "The formation energy is relative to tetragonal In, antiferromagnetic bcc Cr, trigonal Se and F₂ molecules."]}, "run_times": {"relaxation_and_ground_state": ["The learned potential PET-OMat, first guess at the structure, which DFT may not use (5 atoms): 11 s on 4 vCPUs (AMD EPYC).", "r²SCAN single point, 12 runs: from 6 s (5 atoms, 96 k-points, spin-polarised) to 20 s (5 atoms, 972 k-points, spin-polarised) on 4 vCPUs, summing to 2.8 min.", "r²SCAN single point, 3 runs (spin-polarised): from 8 s (10 atoms, 504 k-points) to 26 s (20 atoms, 252 k-points) on 16 vCPUs (AMD EPYC), summing to 47 s.", "r²SCAN relaxation (5 atoms, 392 k-points, spin-polarised, 5 steps): 21 s on 4 vCPUs (Intel Xeon).", "r²SCAN relaxation, 7 runs (spin-polarised): from 6 s (10 atoms, 210 k-points, 5 steps) to 35 s (20 atoms, 252 k-points, 4 steps) on 16 vCPUs (AMD EPYC), summing to 1.9 min.", "r²SCAN single point with band energies (5 atoms, 1,008 k-points, bands at 224 k-points, spin-polarised): 8 s on 16 vCPUs (AMD EPYC).", "Together these used 59 vCPU-minutes."]}}